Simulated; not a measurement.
{"formula": "RbTlPbF6", "space_group": "P312", "property": "effective masses", "method": {"name": "r²SCAN without spin–orbit coupling or phonons, as the bare bands' conductivity masses, averaged over each edge's carriers at 300 K", "program": "The DFT code and BoltzTraP2 26.3.1"}, "notes": ["A carrier's mass is the harmonic mean over directions.", "The distance to the next band is the least at one k-point, among the states within 0.1 eV of the edge.", "Spin–orbit coupling on its heavy atoms can change the masses markedly.", "Values are capped at 50 mₑ. A heavier mass is only rough, and the interpolation's noise can make it far too light.", "Coordinates of k are in the reciprocal axes of the conventional cell.", "The remaining notes are on the crystal's structure and ground state.", "The gap of a halide in r²SCAN is typically 25 to 35% too narrow, by our tests."], "caution": "Some of these results are doubtful; see the notes after them.", "structure": {"cell": {"a": 6.343, "c": 5.472}, "sites": [["Rb", "1a", 0, 0, 0], ["Tl", "1d", "1/3", "2/3", 0.5], ["Pb", "1f", "2/3", "1/3", 0.5], ["F", "6l", 0.0304, 0.3872, 0.2885]], "relaxed_in": "r²SCAN", "starting_structure": "a calculated one from the Alexandria database"}, "values": {"electron_mass_mₑ": 7.7, "electron_masses_by_direction_mₑ": {"in the ab plane": 14, "along c": 4.1}, "electron_density_of_states_mass_mₑ": 12, "effective_density_of_conduction_states_at_300_K_per_cm3": 1.1e+21, "conduction_bottom_at": "M", "distance_to_the_next_conduction_band_eV": 1.93, "hole_mass_mₑ": 7.0, "hole_masses_by_direction_mₑ": {"in the ab plane": 4.8, "along c": "over 50"}, "hole_density_of_states_mass_mₑ": 13, "effective_density_of_valence_states_at_300_K_per_cm3": 1.2e+21, "valence_top_at": "near k = (0.67, −0.33, 0.22)", "distance_to_the_next_valence_band_eV": 1.28}, "ground_state": {"method": "r²SCAN", "program": "dft", "energy_above_hull_meV_per_atom": 69, "magnetic_order": "none"}, "notes_on_the_results": {"notes": ["Holes, whose edge lies at a point near k = (0.67, −0.33, 0.22): 4.83 mₑ in the ab plane and 79 along c, with a harmonic mean of 7.03. Their density-of-states mass, with all bands and valleys, is 13.0 mₑ. At the edge's own wavevector, the next band lies 1.38 eV lower. Among the states within 0.1 eV of the edge, that vertical distance falls to about 1.28 eV."], "on_the_method": {"known_error": "We have no test on bands as narrow as its electrons' and holes', whose masses depend strongly on the functional, and whose real carriers often hop as small polarons."}}, "run_times": {"this_property": ["r²SCAN single point with band energies, 3 runs (9 atoms, 80 k-points): from 8 s (bands at 1 k-point) to 19 s (bands at 44 k-points) on 4 vCPUs (Intel Xeon), summing to 38 s.", "r²SCAN single point with band energies, 3 runs (9 atoms, 80 k-points): from 8 s (bands at 195 k-points) to 13 s (bands at 320 k-points) on 16 vCPUs, summing to 31 s.", "BoltzTraP2, band interpolation and Boltzmann transport (9 atoms, 2 bands, 222 irreducible k-points): 5 s on 4 vCPUs (AMD EPYC).", "Together these used 11 vCPU-minutes."]}}